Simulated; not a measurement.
{"formula": "ZrNb3Ga2C2", "space_group": "P3m1", "property": "electric field gradients and quadrupole couplings", "method": {"name": "r²SCAN", "program": "dft", "known_error": "In our tests on 74 crystals, 83 quadrupole couplings of various elements lay typically 10% from the measured ones, and within 25% four times in five, though small ones can be far off."}, "notes": ["The gradients are for atoms at rest. Vzz is the tensor's principal value of largest size. A coupling is the size of eQVzz/h, for the isotope's tabulated quadrupole moment Q (Stone, IAEA, INDC(NDS)-0833, 2021). A site's number counts its element's sites in the structure's order."], "caution": "Some of these results are doubtful; see the notes after them.", "values": {"sites": {"Zr": {"Vzz_1e21_V_per_m2": 3.99, "asymmetry": 0.0, "isotope": "91Zr", "quadrupole_coupling_size_MHz": 17.0, "highest_NQR_line_MHz": 5.09}, "Nb1": {"Vzz_1e21_V_per_m2": 1.14, "asymmetry": 0.0, "isotope": "93Nb", "quadrupole_coupling_size_MHz": 8.85, "highest_NQR_line_MHz": 1.48}, "Nb2": {"Vzz_1e21_V_per_m2": 2.51, "asymmetry": 0.0, "isotope": "93Nb", "quadrupole_coupling_size_MHz": 19.5, "highest_NQR_line_MHz": 3.24}, "Nb3": {"Vzz_1e21_V_per_m2": 1.43, "asymmetry": 0.0, "isotope": "93Nb", "quadrupole_coupling_size_MHz": 11.0, "highest_NQR_line_MHz": 1.84}, "Ga1": {"Vzz_1e21_V_per_m2": -14.1, "asymmetry": 0.0, "Vzz_axis": "along c", "isotope": "69Ga", "quadrupole_coupling_size_MHz": 58.3, "highest_NQR_line_MHz": 29.2}, "Ga2": {"Vzz_1e21_V_per_m2": -14.8, "asymmetry": 0.0, "Vzz_axis": "along c", "isotope": "69Ga", "quadrupole_coupling_size_MHz": 61.1, "highest_NQR_line_MHz": 30.6}, "C1": {"Vzz_1e21_V_per_m2": 0.02}, "C2": {"Vzz_1e21_V_per_m2": 0.1, "asymmetry": 0.0}}}, "structure": {"cell": {"a": 3.178, "c": 13.716}, "sites": [["Zr", "1a", 0, 0, 0], ["Nb", "1a", 0, 0, 0.3253], ["Nb", "1b", "1/3", "2/3", 0.5009], ["Nb", "1b", "1/3", "2/3", 0.8147], ["Ga", "1a", 0, 0, 0.6574], ["Ga", "1b", "1/3", "2/3", 0.1676], ["C", "1c", "2/3", "1/3", 0.4127], ["C", "1c", "2/3", "1/3", 0.9027]], "relaxed_in": "r²SCAN", "starting_structure": "a calculated one from the Open Quantum Materials Database"}, "ground_state": {"method": "r²SCAN", "program": "dft", "energy_above_hull_meV_per_atom": 26, "magnetic_order": "none"}, "notes_on_the_results": {"notes": ["By Löwdin's projections, Ga1's p orbital along the axis of Vzz holds 0.98 electrons, and the two across it 0.63 each on average; Ga2's p orbital along the axis of Vzz holds 1.01 electrons, and the two across it 0.64 each on average. These counts move charge from anions to cations, so they compare only between sites with like neighbours, and to about 0.03 electron. In our tests such counts followed large changes of a gradient, but not always those of about 10%.", "At Zr, Nb1, Nb2, Nb3, C1 and C2, a coarser mesh of k-points may change the gradient by up to a quarter, or by 0.04 × 10²¹ V/m² where it is small.", "At C1 the asymmetry comes out as 0.00. Only Vzz is given as a value, and it shows only that the gradient is near zero, since in a metal so small a one may be mostly the k-mesh's noise."]}, "run_times": {"this_property": ["r²SCAN single point with electric field gradients, 2 runs (8 atoms): 11 s (2,000 k-points) and 24 s (3,528 k-points) on 16 vCPUs (AMD EPYC).", "r²SCAN single point (8 atoms, 972 k-points): 29 s on 4 vCPUs (AMD EPYC).", "Together these used 11 vCPU-minutes."]}}